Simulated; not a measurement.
{"material": "amorphous Ge₁₀P₅Se₇₈Te₇", "nominal_atomic_percent": {"Ge": 10.0, "P": 5.0, "Se": 78.0, "Te": 7.0}, "how_its_cells_were_made": "A learned potential (a NEP) cooled 6 melts of about 100 atoms (starting temperature 1200 K) at 0.7 K/ps, under 0.3 GPa, and another, PET-MAD, annealed them. VASP, in r²SCAN+rVV10 without spin, then relaxed each glass's atoms and volume at 0 K. The melts were cooled under a load, which was chosen to bring six trial glasses near their measured densities. So fast a quench leaves more disorder than a real glass has, and the composition may really crystallise or unmix.", "cell": "Number 5 of 6. One cell's values scatter about the glass's.", "atoms_in_the_cell": {"Ge": 10, "P": 4, "Se": 77, "Te": 7}, "structure": {"method": "A learned potential's quench, last relaxed in r²SCAN+rVV10 by our DFT code.", "cubic_cell_side_angstrom": 14.462, "positions_angstrom": {"Ge": [[13.99, 6.07, 12.73], [3.01, 0.14, 13.34], [9.02, 1.05, 14.26], [14.3, 8.8, 14.13], [11.18, 4.35, 11.14], [11.49, 11.36, 10.53], [11.84, 3.98, 6.27], [2.46, 7.18, 7.26], [8.44, 9.99, 3.22], [8.31, 12.74, 0.81]], "P": [[2.45, 5.45, 4.23], [10.73, 7.78, 4.85], [5.21, 12.64, 5.26], [1.0, 8.2, 3.04]], "Se": [[5.23, 8.61, 11.54], [1.9, 10.98, 10.17], [6.3, 9.36, 4.08], [10.19, 2.3, 6.74], [12.1, 4.42, 4.07], [4.02, 10.28, 9.31], [1.48, 9.47, 1.28], [1.2, 5.47, 6.16], [1.95, 2.19, 10.6], [12.89, 7.82, 5.56], [3.6, 12.95, 6.81], [9.47, 8.69, 1.53], [8.8, 2.42, 4.87], [4.42, 2.41, 4.47], [6.86, 7.25, 0.12], [4.08, 2.51, 6.86], [6.95, 0.19, 0.64], [2.36, 3.19, 3.68], [12.89, 10.64, 13.66], [0.88, 5.97, 2.61], [1.0, 0.72, 12.19], [7.89, 11.08, 9.91], [3.41, 1.39, 0.85], [13.33, 12.76, 10.83], [9.33, 4.34, 9.59], [9.96, 1.08, 3.3], [8.61, 12.33, 3.11], [3.47, 0.59, 9.84], [4.67, 7.02, 6.38], [0.59, 9.21, 9.34], [2.41, 12.48, 14.29], [7.32, 8.82, 10.27], [7.07, 0.24, 7.65], [4.94, 12.35, 8.66], [7.66, 5.27, 11.03], [10.44, 0.75, 10.9], [3.9, 10.99, 13.24], [6.38, 10.76, 5.99], [7.29, 4.3, 2.06], [9.6, 6.72, 6.49], [5.46, 5.27, 2.96], [0.45, 3.96, 13.19], [5.31, 7.47, 1.82], [7.54, 10.82, 14.09], [1.5, 14.13, 4.37], [2.59, 8.74, 4.34], [13.02, 3.18, 0.16], [14.06, 1.93, 1.79], [13.1, 11.6, 7.3], [14.23, 14.28, 0.67], [10.38, 13.54, 14.38], [10.34, 5.03, 13.27], [13.49, 3.17, 7.86], [13.43, 9.07, 3.51], [12.86, 6.99, 0.18], [3.98, 4.96, 9.55], [4.47, 12.64, 3.29], [12.27, 2.25, 11.2], [0.71, 12.1, 3.52], [8.67, 1.75, 11.99], [9.35, 12.13, 11.42], [2.44, 6.79, 9.62], [10.19, 9.93, 4.87], [11.58, 6.07, 7.55], [5.4, 10.68, 0.6], [6.5, 3.56, 14.22], [13.31, 12.8, 2.22], [5.5, 6.61, 12.72], [1.13, 7.81, 12.41], [12.81, 6.02, 10.64], [6.73, 14.36, 5.35], [4.8, 0.34, 11.78], [10.12, 6.81, 2.91], [0.52, 2.56, 6.16], [11.01, 10.98, 8.22], [1.19, 9.21, 7.04], [11.88, 9.4, 11.9]], "Te": [[13.54, 13.88, 8.35], [5.94, 6.16, 8.45], [4.04, 3.66, 14.35], [13.72, 0.39, 5.46], [6.41, 2.79, 7.71], [10.21, 2.79, 1.43], [9.18, 7.05, 12.09]]}}, "density": {"method": "The volume that VASP's r²SCAN+rVV10 gave after the learned potential's quench.", "known_error": "It was about 4% under the measured density in 32 chalcogenide glasses and films.", "g_per_cm3": 4.3}, "thermal_conductivity": {"method": "Calculated by the harmonic theory of Allen and Feldman, in r²SCAN+rVV10 without spin, by our plane-wave PAW DFT code. That relaxed the cell's atoms again at its volume, to 0.003 eV/Å, and found its force constants by perturbation theory, at 300 eV and Γ. They were interpolated to 4×4×4 wavevectors, with the long-ranged forces of the Born charges. A mode's diffusivity sums its couplings to the others by the heat flux, and we gave that sum's delta function a Gaussian's standard deviation of 0.37 meV, which is four spacings of the lower half of the modes. The modes have Bose–Einstein statistics, and the structure is frozen at every temperature. Anharmonicity, the long free paths of sound waves, any electrons' heat and a film's interfaces are left out.", "known_error": "It usually reads low, and it failed its check on changes. For about 35 chalcogenide glasses and films at room temperature, it gave a median of about 0.75 of the measured value, and 0.6 to 1.15 for eight in ten. Most bulk selenides read about 0.7, as did Ge₂Sb₂Te₅, the best-measured film, while one laboratory's films and two Te-rich glasses mostly read high. It followed the changes among bulk Ge–Ga–Se glasses, but among like tellurides it did worse than assuming none. Other temperatures are unchecked, and many such glasses soften or crystallise below 600 K.", "at_300_k_w_per_m_k": 0.124, "along_x_y_and_z_at_300_k_w_per_m_k": [0.102, 0.153, 0.118], "by_temperature_w_per_m_k": {"100 K": 0.115, "150 K": 0.121, "200 K": 0.123, "250 K": 0.124, "300 K": 0.124, "400 K": 0.125, "500 K": 0.125, "600 K": 0.125}}, "dielectric_response": {"method": "Perturbation theory in r²SCAN+rVV10 by our DFT code, on one shifted k-point, with the ions' part from the harmonic modes at Γ. One soft mode can dominate that part in a cell.", "known_error": "These weren't checked against measurements, and defect levels in a quenched cell's gap can inflate them. In 99 chalcogenide cells the electronic constant was a median 6% above that of a method in VASP, and the static one 9%.", "electronic_dielectric_constant": 7.86, "static_dielectric_constant": 11.4, "mean_born_charges_e": {"Ge": 2.44, "P": 2.07, "Se": -0.5, "Te": 0.87}}, "run_times": ["r²SCAN+rVV10 relaxation, perturbation theory with a field and Allen–Feldman sums in our DFT code (98 atoms): 1,068 s on 16 vCPUs (AMD EPYC)."]}